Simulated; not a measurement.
{"formula": "SrMnCr2O8", "space_group": "P-3m1", "property": "band gap", "method": {"name": "HSE06, without phonons or spin–orbit coupling", "program": "dft", "known_error": "In our tests on 44 magnetic insulators of 3d metals, HSE06 missed the measured gap, mostly an edge of absorption, by 0.7 eV on average, and was usually too wide."}, "notes": ["Excitations within a partly filled d shell can absorb light far below this gap.", "The remaining notes are on the crystal's structure and ground state.", "r²SCAN+U can choose the wrong magnetic order, or give one to a crystal that really has none."], "caution": "The crystal's structure or ground state is in some doubt; see the notes after the results.", "values": {"band_gap_eV": 2.66, "gap_type": "direct", "valence_top_at": "L", "conduction_bottom_at": "L", "least_direct_gap_eV": 2.66, "sizes_of_the_largest_moments_within_atomic_spheres_μB": {"Mn": 4.12, "Cr": 0.14}}, "structure": {"cell": {"a": 5.464, "c": 6.912}, "sites": [["Sr", "1a", 0, 0, 0], ["Mn", "1b", 0, 0, 0.5], ["Cr", "2d", "1/3", "2/3", 0.2259], ["O", "2d", "1/3", "2/3", 0.992], ["O", "6i", 0.1677, 0.8323, 0.3005]], "relaxed_in": "r²SCAN+U (U = 1.7 eV on Mn and 1 eV on Cr)", "starting_structure": "a calculated one from the Alexandria database"}, "ground_state": {"method": "r²SCAN+U", "program": "dft", "energy_above_hull_meV_per_atom": 65, "band_gap_eV": 1.74, "magnetic_order": "ferromagnetic", "kind_of_order_is_decided_in_this_method": false}, "notes_on_the_results": {"notes": ["Both edges belong to the majority spin.", "The valence bands are as high at Γ, to within 0.01 eV.", "The remaining notes are on the crystal's structure and ground state.", "The magnetic order is undecided, since the lowest states are too close to rank with confidence.", "The gap depends on the order: in r²SCAN+U and on the same k-points, another state, with opposed spins and no net moment, has a gap that is 0.08 eV wider."]}, "run_times": {"this_property": ["HSE06 single point with band energies (12 atoms, 36 k-points, bands at 3 k-points, spin-polarised): 24 s on 16 vCPUs (AMD EPYC)."]}}